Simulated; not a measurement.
{"formula": "Cu4CdZnSn2S8", "space_group": "P-42m", "property": "quasiparticle band gap", "method": {"name": "G₀W₀ from r²SCAN with the DFT code's correction for the incomplete basis, without phonons or spin–orbit coupling, but for the values that name the coupling", "program": "The DFT code, with the basis correction from", "known_error": "In our tests on 40 compounds of Cu, G₀W₀ from r²SCAN with the basis correction and the self-energy's diagonal alone missed 26 measured band gaps by 0.3 eV on average (by 14% in the median) and by 0.8 at worst, and was too wide in 6 and too narrow in 20. It lay from 0.19 eV below to 0.78 eV above the 14 measured optical gaps, which excitons can lower, and differed from them by 7% in the median. Spin–orbit coupling was included in those tests."}, "notes": ["Whether the gap is direct is left open, since the calculated cell is nearly 2 copies of a smaller one, whose bands it folds together.", "For the gap with spin–orbit coupling, each band edge is moved as the coupling moves it in r²SCAN."], "structure": {"cell": {"a": 5.488, "c": 10.894}, "sites": [["Cu", "4m", 0, 0.5, 0.256], ["Cd", "1a", 0, 0, 0], ["Zn", "1b", 0.5, 0.5, 0.5], ["Sn", "1c", 0, 0, 0.5], ["Sn", "1d", 0.5, 0.5, 0], ["S", "4n", 0.2569, 0.2569, 0.142], ["S", "4n", 0.2558, 0.2558, 0.6303]], "relaxed_in": "r²SCAN", "starting_structure": "a calculated one from the Materials Project"}, "values": {"band_gap_eV": 0.92, "gap_type": null, "least_direct_gap_eV": null, "numerical_error_eV": 0.26, "quasiparticle_weight_at_valence_top": 0.64, "quasiparticle_weight_at_conduction_bottom": 0.7, "gap_between_the_same_states_in_r²SCAN_eV": 0.31, "gap_between_the_same_states_with_bare_exchange_eV": 8.9, "band_gap_with_spin_orbit_eV": 0.89}, "ground_state": {"method": "r²SCAN", "program": "dft", "energy_above_hull_meV_per_atom": 10, "band_gap_eV": 0.31, "band_gap_with_spin_orbit_eV": 0.29, "magnetic_order": "none"}, "notes_on_the_results": {"notes": ["On 32 k-points, with the screening and the empty bands cut off at 100 eV, G₀W₀'s gap is an unconverged 0.48 eV between the final edge states. Extrapolating the mesh, from 18 and 32 points, changes that by +0.06 eV. The DFT code's own correction for the incomplete basis, taken from two further runs on that finer mesh, one without it and one with it and with the program's own choice of bands and screening cutoff, changes it by +0.37 eV. The numerical error is about ±0.26 eV, mostly from the basis. The basis's share of that error isn't measured for this crystal, but is taken as 40% of the correction, and at least 0.25 eV.", "The compact d levels of Cu and Zn converge very slowly with the basis in GW, so where they form a band edge, the gap rests on the DFT code's correction for that basis, and may be off by a few tenths of an eV. Its accuracy isn't established for Zn, where the error may be larger.", "With the coupling, r²SCAN's least direct gap is 0.29 eV. Its bands are taken not to be inverted, since the states on the gap's two sides don't exchange their weights on the elements.", "As is usual, this G₀W₀ takes only the self-energy's diagonal, and linearises the quasiparticle equation. The weights Z are from the runs without the basis correction.", "The DFT code gives the quasiparticle levels and their correction for the basis, and our own scripts extrapolate them in k-points and interpolate them onto a denser mesh of k-points."]}, "run_times": {"this_property": ["G₀W₀@r²SCAN quasiparticle energies with their ground state, 2 runs (16 atoms, 837 bands, 100 eV screening cutoff): 29 s (18 k-points) and 55 s (32 k-points) on 16 vCPUs (AMD EPYC).", "r²SCAN single point with band energies, 2 runs (16 atoms): 21 s (64 k-points, bands at 7 k-points) and 23 s (75 k-points, bands at 9 k-points) on 4 vCPUs (AMD EPYC).", "G₀W₀@r²SCAN quasiparticle energies without the basis correction, with their ground state (16 atoms, 32 k-points, 837 bands, 100 eV screening cutoff): 2.3 min on 4 vCPUs (Intel Xeon).", "G₀W₀@r²SCAN quasiparticle energies with the basis correction, with their ground state (16 atoms, 32 k-points, 515 bands, 100 eV screening cutoff): 2.4 min on 4 vCPUs (Intel Xeon).", "r²SCAN+SOC single point with band energies, 2 runs (16 atoms, 75 k-points): 23 s (bands at 9 k-points) and 28 s (with a search for the band edges over many further k-points) on 16 vCPUs (AMD EPYC).", "Together these used 58 vCPU-minutes."]}}